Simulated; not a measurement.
{"formula": "BaSr7Cu3Co5O24", "space_group": "Cm", "property": "electric field gradients and quadrupole couplings", "method": {"name": "r²SCAN+U (U = 2.3 eV on Co)", "program": "dft", "known_error": "In our tests on 74 crystals, none a known magnet or with a U, 83 quadrupole couplings lay typically 10% from the measured ones, but small ones can be far off, and in four salts with nearly degenerate d orbitals Fe's Mössbauer splittings were mostly 1.6 to 3 times too large."}, "notes": ["The gradients are those of the magnetic state, whose order, uneven filling of the orbitals or slight distortion can give a site a gradient or an asymmetry that the structure's symmetry forbids. An NQR line leaves out the hyperfine field of that order, which would split it.", "The remaining notes are on the crystal's structure and ground state.", "r²SCAN binds monovalent Cu in oxides too weakly against divalent Cu and the metal, by about 0.1 eV for each Cu atom in our test against measurement. So it makes Cu₂O unstable against CuO and Cu, though the real one is stable.", "r²SCAN+U can choose the wrong magnetic order, or give one to a crystal that really has none."], "caution": "Some of these results are doubtful; see the notes after them.", "values": {"sites": null}, "structure": {"cell": {"a": 10.92, "b": 10.944, "c": 7.651, "beta": 90.02}, "sites": [["Ba", "2a", 0.0002, 0, 0.002], ["Sr", "2a", 0.0009, 0, 0.4945], ["Sr", "2a", 0.4966, 0, 0.4935], ["Sr", "2a", 0.4974, 0, 1.0035], ["Sr", "4b", 0.2491, 0.2485, 1.004], ["Sr", "4b", 0.2489, 0.2486, 0.4948], ["Cu", "2a", 0.2494, 0, 0.249], ["Cu", "4b", 0.4987, 0.2496, 0.2494], ["Co", "2a", 0.2495, 0, 0.7475], ["Co", "2a", 0.7477, 0, 0.2494], ["Co", "2a", 0.7479, 0, 0.7469], ["Co", "4b", 0.4988, 0.2486, 0.7476], ["O", "2a", 0.2487, 0, 0.4971], ["O", "2a", 0.2567, 0, 0.9999], ["O", "2a", 0.7463, 0, 0.0157], ["O", "2a", 0.747, 0, 0.4829], ["O", "4b", 0.121, 0.3736, 0.2491], ["O", "4b", 0.1302, 0.123, 0.7462], ["O", "4b", 0.1261, 0.1286, 0.2536], ["O", "4b", 0.1285, 0.3795, 0.7485], ["O", "4b", 0.3667, 0.3774, 0.7442], ["O", "4b", 0.3723, 0.3698, 0.255], ["O", "4b", 0.3752, 0.1249, 0.2509], ["O", "4b", 0.3707, 0.1208, 0.746], ["O", "4b", 0.4982, 0.246, 0.9854], ["O", "4b", 0.4997, 0.2495, 0.5112]], "relaxed_in": "r²SCAN+U (U = 2.3 eV on Co)", "starting_structure": "a calculated one from the Materials Project"}, "ground_state": {"method": "r²SCAN+U", "program": "dft", "energy_above_hull_meV_per_atom": 108, "magnetic_order": "ferromagnetic", "kind_of_order_is_decided_in_this_method": false}, "notes_on_the_results": {"notes": ["The gradients are for atoms at rest. Vzz is the tensor's principal value of largest size, in 10²¹ V/m², and η its asymmetry. C_Q is the size of eQVzz/h, for ⁶³Cu, which has spin 3/2 and Q = −220 mb (Stone, IAEA, INDC(NDS)-0833, 2021). A site's number counts its element's sites in the structure's order. None is given as a value, since a gradient at Cu didn't settle.", "The gradient at Cu1 didn't settle, since its Vzz of about −0.20 changes by 0.38 on a coarser mesh of k-points.", "At Cu2, Vzz = +2.01 towards a neighbouring O and η = 0.94, so ⁶³Cu has C_Q = 10.7 MHz and its NQR line at 6.10 MHz. A coarser mesh of k-points changes it by 12%.", "By Löwdin's projections, Cu2's d orbitals hold 9.08 electrons, and dxy + dx²−y² − (dxz + dyz)/2 − dz² is +0.06, with z along the axis of Vzz. These counts move charge from anions to cations, so they compare only between sites with like neighbours, and to about 0.03 electron. A positive imbalance makes Vzz more positive, but uneven p orbitals, which aren't counted, often outweigh it.", "Vzz at other sites: Ba −0.70, Sr1 −0.59, Sr2 +0.85 (with η = 0.88, so of unsure sign), Sr3 −0.94, Sr4 −1.09, Sr5 +1.62, Co1 +16.0, Co2 +12.0, Co3 +14.5, Co4 +9.78, O1 +17.3, O2 +17.3, O3 +11.4, O4 +11.5, O5 +17.0, O6 +13.4, O7 +19.3, O8 +12.4, O9 +12.3, O10 +16.9, O11 +19.6, O12 +13.6, O13 +13.1, O14 +13.2.", "At another element's site that isn't called unsure, a coarser mesh of k-points may change the gradient by up to a quarter, or by 0.04 × 10²¹ V/m² where it is small.", "The remaining notes are on the crystal's structure and ground state.", "The magnetic order is undecided, since the lowest states are too close to rank with confidence.", "The electrons with a U may settle in several states, and this is the lowest that a search found in this cell.", "The crystal comes out as a metal with its U, which suits insulators: a U favours moments, and an order of charges or orbitals that would open a gap can be missed."]}, "run_times": {"this_property": ["r²SCAN+U single point with electric field gradients, 2 runs (40 atoms, spin-polarised): 6.1 min (128 k-points) and 8.7 min (240 k-points) on 16 vCPUs (AMD EPYC).", "r²SCAN+U single point (40 atoms, 200 k-points, spin-polarised): 11 min on 16 vCPUs (AMD EPYC).", "Together these used 6.8 vCPU-hours."]}}